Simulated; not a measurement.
{"formula": "RbSbClF3", "space_group": "P-1", "property": "effective masses", "method": {"name": "r²SCAN without spin–orbit coupling or phonons, as the bare bands' conductivity masses, averaged over each edge's carriers at 300 K", "program": "The DFT code and BoltzTraP2 26.3.1", "known_error": "We have no test on bands as narrow as its holes', whose masses depend strongly on the functional, and whose real carriers often hop as small polarons, while in our tests the electrons' masses of 12 semiconductors were 8% off HSE06's."}, "notes": ["A carrier's mass is the harmonic mean over directions.", "The distance to the next band is the least at one k-point, among the states within 0.1 eV of the edge.", "Spin–orbit coupling on its heavy atoms can change the masses markedly.", "Coordinates of k are in the reciprocal axes of the conventional cell.", "The remaining notes are on the crystal's structure and ground state.", "The gap of a halide in r²SCAN is typically 25 to 35% too narrow, by our tests."], "values": {"electron_mass_mₑ": 1.2, "electron_masses_by_direction_mₑ": {"at 13° from a": 0.78, "at 13° from the normal to the ac plane": 1.2, "at 16° from c": 2.3}, "electron_density_of_states_mass_mₑ": 1.2, "effective_density_of_conduction_states_at_300_K_per_cm3": 3.5e+19, "conduction_bottom_at": "zone-boundary point k = (0, 0.5, −0.5)", "distance_to_the_next_conduction_band_eV": 0.62, "hole_mass_mₑ": 6.1, "hole_masses_by_direction_mₑ": {"at 12° from b": 3.3, "at 23° from the normal to the bc plane": 7.7, "at 4° from the normal to the ab plane": 17}, "hole_density_of_states_mass_mₑ": 7.7, "effective_density_of_valence_states_at_300_K_per_cm3": 5.4e+20, "valence_top_at": "near k = (0.03, 0.03, −0.29)", "distance_to_the_next_valence_band_eV": 0.16}, "structure": {"cell": {"a": 4.481, "b": 7.602, "c": 8.65, "alpha": 110.35, "beta": 99.69, "gamma": 103.28}, "sites": [["Rb", "2i", 0.0094, 0.1887, 0.3376], ["Sb", "2i", 0.3267, 0.6594, 0.2041], ["Cl", "2i", 0.4442, 0.2756, 0.0724], ["F", "2i", 0.2107, 0.2628, 0.7025], ["F", "2i", 0.3189, 0.6249, 0.4205], ["F", "2i", 0.4019, 0.945, 0.3131]], "relaxed_in": "r²SCAN", "starting_structure": "a calculated one from the Open Quantum Materials Database"}, "ground_state": {"method": "r²SCAN", "program": "dft", "energy_above_hull_meV_per_atom": 0, "magnetic_order": "none"}, "run_times": {"this_property": ["r²SCAN single point with band energies, 5 runs (12 atoms, 45 k-points): from 9 s to 22 s (both of those: bands at 320 k-points) on 16 vCPUs, summing to 73 s.", "r²SCAN single point with band energies (12 atoms, 45 k-points, bands at 1 k-point): 17 s on 4 vCPUs (Intel Xeon).", "BoltzTraP2, band interpolation and Boltzmann transport (12 atoms, 4 bands, 573 irreducible k-points): 8 s on 4 vCPUs (Intel Xeon).", "Together these used 21 vCPU-minutes."]}}